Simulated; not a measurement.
{"material": "amorphous SiO₂/largely crystalline HfO₂ with an oxide layer of 75% Sn and 25% Li", "family": "dipole layers between amorphous silica and largely crystalline hafnia", "design": {"dopant": "Sn", "codopant": "Li", "share": 25}, "added_cations_1e14_per_cm2": {"Li": 1.81, "Sn": 5.44}, "method": "Learned potentials made this structure. NEP89 quenched the two films, and PET-MAD relaxed them, and then, with every mass set to 25 u, melted the middle of the stack at 5000 K, held it at 3200 K for 4.5 ps, cooled it to 1400 K in 9 ps and then to 100 K, and relaxed it. r²SCAN at 500 eV (PAW, Γ point, dipole correction) then relaxed it for up to 12 steps, towards 0.12 eV/Å. Atoms tagged 0 stayed where the potentials put them, and those tagged 2 moved as one body. The undoped stacks' and crystalline oxides' values were calculated beforehand in the DFT code, with the same PAW files. A threshold shift is the vacuum step of a blank, which is the same stack with a layer of HfO₂, less this stack's.", "check_against_measurements": "This method missed its check: for six elements, differences between mean shifts were 0.32 V off, where 0.25 was allowed and predicting no change gives 0.44. That supports a large change's direction, and not its size. The other quantities are unchecked. No measured shift was compared for Li. No measured shift was compared for Sn.", "limits": "There is no silicon channel, gate metal or fixed charge, and the layer was put at the interface by hand. The potentials have no explicit long-range electrostatics. PET-MAD's energies favour large dipoles more than r²SCAN's do, so it probably exaggerates differences between layers. The slab's free faces can set its gap. The melt's height is fixed by an assumed volume for each oxide, which the added thickness mostly repeats.", "note": "This is one small glass. Its step scatters from glass to glass by 0.6 to 1.2 V, depending on the layer, so only the mean of many is a prediction. A state's shares are as the DFT code divides it among the atoms, and another division would give other shares.", "zero_of_the_shifts": "The blank only adds HfO₂ to HfO₂, which should shift nothing, yet its vacuum step lies 0.26 ± 0.05 V from that of the stack with no layer, for an unknown cause. So the zero of these shifts is unsure by about that much, and those from the blank were mostly more negative than the measured ones.", "threshold_shift_of_all_cells_V": {"mean": -0.307, "standard_error": 0.076, "cells": 122, "mean_from_the_stack_with_no_layer": -0.059}, "r2SCAN": {"vacuum_step_hafnia_less_silica_eV": -1.096, "slab_gap_eV": 2.985, "highest_filled_state_shares": {"Si": 0.0, "O": 0.95, "Hf": 0.02, "Sn": 0.02, "Li": 0.0}, "lowest_empty_state_shares": {"Si": 0.03, "O": 0.59, "Hf": 0.04, "Sn": 0.34, "Li": 0.0}, "threshold_shift_V": -0.444, "largest_force_left_eV_per_angstrom": 1.081, "dopants": {"Li": {"effective_coordination_number": 4.14, "oxygen_bond_angstrom": 1.995, "share_of_its_oxygens_on_Si": 0.0, "share_of_its_oxygens_on_Hf": 1.0}, "Sn": {"effective_coordination_number": 4.59, "oxygen_bond_angstrom": 1.996, "share_of_its_oxygens_on_Si": 0.38, "share_of_its_oxygens_on_Hf": 0.62}}, "Si_O_Si_bridges": 42, "oxygens_on_one_Si": 13, "O_O_bonds": 0}, "structure_from_the_learned_potentials": {"cell_angstrom": [10.5, 10.5, 29.0], "elements": "Si O Si O O O O Si Si Si O Si Si O O O O O Si O O O Si Si O O Si O O Si Si O Si O O O O O Si O O Si O O O O O Si Si O O O O Si Si O O O O O O Si Si O O O O Si O Si O O O Hf Hf O Hf Hf O Hf Hf O O O O O O O O O Hf Hf Hf O O O O O O O Hf Hf Hf Hf O O O O Hf O O O Hf O O Hf O O O O O Hf O O O O O Hf O O O O Hf O Hf Hf Hf Hf O O O O O Hf O Sn O O Sn Sn O O Sn O O O O Sn O O Li Sn O O Li", "tags": "111110010000110110011101010101100001001110000101001011000001110010111011222111211211211111222111121211121212111112122212112122121112111112111221111111111111111111111", "positions_angstrom": [[6.815, 6.633, 9.819], [0.723, 8.987, 11.824], [0.404, 3.993, 10.364], [9.307, 7.248, 18.242], [7.254, 0.147, 9.792], [4.228, 0.771, 5.984], [3.615, 0.023, 8.338], [9.751, 6.484, 9.976], [8.544, 1.323, 6.1], [1.654, 8.799, 6.604], [7.317, 7.693, 6.081], [6.32, 3.353, 6.136], [7.216, 4.695, 13.837], [6.935, 3.355, 9.926], [10.498, 6.438, 8.525], [6.337, 3.502, 14.548], [8.23, 6.01, 10.398], [3.289, 8.769, 6.435], [4.272, 9.977, 6.953], [6.698, 8.136, 10.422], [3.449, 2.088, 11.88], [8.527, 9.552, 11.878], [1.027, 1.058, 5.815], [5.638, 2.732, 9.227], [3.034, 5.487, 8.001], [3.751, 10.114, 11.742], [7.544, 6.204, 6.723], [9.662, 8.04, 10.178], [8.376, 9.32, 7.964], [4.729, 0.958, 11.695], [7.954, 3.366, 11.167], [3.107, 3.1, 7.11], [0.102, 6.146, 6.945], [7.594, 2.522, 5.551], [7.888, 10.376, 5.684], [9.374, 3.515, 10.356], [9.104, 5.886, 6.416], [1.35, 9.315, 8.145], [8.983, 7.332, 16.64], [9.834, 0.061, 9.873], [0.257, 5.559, 10.901], [2.081, 4.222, 7.645], [1.308, 1.248, 7.42], [0.946, 4.78, 6.638], [2.177, 1.953, 5.037], [1.187, 3.171, 11.512], [8.712, 1.345, 7.744], [7.125, 9.571, 10.995], [7.343, 9.203, 6.684], [6.665, 4.953, 6.143], [5.184, 1.47, 10.174], [1.139, 9.95, 5.557], [6.154, 10.304, 12.036], [3.929, 5.299, 9.437], [8.544, 0.18, 8.868], [5.803, 9.532, 7.076], [6.145, 2.661, 7.614], [0.892, 7.412, 6.295], [7.179, 6.339, 8.302], [8.169, 1.966, 11.949], [1.219, 3.78, 8.984], [1.948, 1.733, 11.461], [2.012, 0.276, 8.532], [4.918, 3.121, 5.299], [2.863, 5.617, 10.616], [10.025, 1.533, 5.455], [1.83, 0.942, 10.026], [9.922, 9.37, 11.004], [4.39, 3.756, 9.362], [3.613, 2.255, 5.81], [5.274, 6.116, 9.884], [5.385, 1.67, 13.103], [2.105, 9.669, 22.114], [9.111, 7.998, 23.245], [0.372, 5.561, 21.636], [1.306, 0.86, 12.735], [9.028, 2.718, 21.058], [8.643, 0.24, 16.338], [9.121, 4.572, 22.142], [4.131, 5.139, 17.564], [5.607, 7.701, 19.489], [7.362, 6.753, 23.372], [6.994, 0.152, 15.059], [7.529, 1.191, 20.884], [5.609, 1.606, 22.819], [4.325, 8.548, 15.501], [5.46, 6.908, 17.634], [2.252, 4.679, 17.535], [9.236, 10.253, 18.492], [10.294, 6.97, 15.745], [3.852, 0.27, 22.652], [7.353, 0.27, 22.663], [5.609, 8.006, 23.238], [3.778, 4.439, 13.336], [3.866, 3.659, 20.564], [7.695, 1.701, 17.247], [1.588, 2.312, 18.949], [3.864, 9.192, 23.955], [7.302, 4.412, 12.224], [9.112, 1.602, 22.835], [0.713, 0.447, 18.693], [4.333, 2.933, 14.352], [2.489, 7.329, 15.388], [3.872, 5.564, 21.635], [3.887, 6.103, 19.548], [2.111, 1.606, 22.817], [7.289, 6.15, 19.666], [2.1, 7.099, 21.438], [7.96, 4.924, 18.227], [3.698, 1.12, 20.859], [4.121, 6.008, 15.688], [7.752, 6.231, 16.531], [2.195, 2.62, 21.054], [5.622, 4.578, 22.132], [0.202, 0.835, 16.626], [0.351, 0.268, 22.662], [5.602, 7.098, 21.432], [3.861, 6.751, 23.375], [7.142, 8.969, 19.561], [0.357, 9.188, 23.963], [1.012, 3.391, 14.736], [3.392, 10.277, 16.208], [7.351, 9.191, 23.963], [2.341, 7.451, 17.331], [2.121, 4.576, 22.133], [0.362, 6.747, 23.381], [7.277, 3.689, 20.643], [7.377, 5.562, 21.634], [0.411, 3.626, 20.747], [5.011, 0.504, 16.861], [9.154, 3.508, 19.055], [5.611, 9.671, 22.103], [5.83, 7.16, 15.685], [0.69, 8.97, 19.595], [0.66, 4.133, 18.61], [9.109, 8.556, 19.694], [5.586, 2.608, 21.007], [2.108, 8.001, 23.243], [0.803, 5.914, 19.63], [4.349, 3.282, 16.394], [0.266, 1.018, 20.741], [9.114, 7.095, 21.437], [9.105, 9.665, 22.117], [2.238, 7.658, 19.345], [3.084, 7.565, 13.136], [0.779, 1.472, 14.736], [5.566, 1.691, 19.206], [3.939, 8.758, 19.548], [5.82, 2.253, 17.352], [10.425, 4.977, 15.19], [2.892, 1.32, 14.952], [9.338, 0.963, 14.461], [2.311, 9.432, 12.848], [2.438, 10.319, 17.913], [8.758, 4.607, 14.286], [6.132, 4.229, 17.898], [9.872, 4.595, 17.069], [2.609, 5.735, 12.527], [1.898, 9.288, 14.822], [1.424, 5.948, 14.146], [7.267, 0.472, 19.199], [7.381, 1.016, 13.423], [6.503, 6.139, 14.127], [8.269, 8.716, 16.237], [4.075, 0.25, 19.211]]}, "structure_after_r2SCAN": {"cell_angstrom": [10.5, 10.5, 29.0], "elements": "Si O Si O O O O Si Si Si O Si Si O O O O O Si O O O Si Si O O Si O O Si Si O Si O O O O O Si O O Si O O O O O Si Si O O O O Si Si O O O O O O Si Si O O O O Si O Si O O O Hf Hf O Hf Hf O Hf Hf O O O O O O O O O Hf Hf Hf O O O O O O O Hf Hf Hf Hf O O O O Hf O O O Hf O O Hf O O O O O Hf O O O O O Hf O O O O Hf O Hf Hf Hf Hf O O O O O Hf O Sn O O Sn Sn O O Sn O O O O Sn O O Li Sn O O Li", "tags": "111110010000110110011101010101100001001110000101001011000001110010111011222111211211211111222111121211121212111112122212112122121112111112111221111111111111111111111", "positions_angstrom": [[6.818, 6.682, 9.817], [0.763, 9.033, 11.816], [0.44, 4.053, 10.353], [9.89, 7.672, 17.945], [7.263, 0.129, 9.788], [4.228, 0.771, 5.984], [3.615, 0.023, 8.338], [9.759, 6.509, 9.977], [8.544, 1.323, 6.1], [1.654, 8.799, 6.604], [7.317, 7.693, 6.081], [6.32, 3.353, 6.136], [7.507, 4.725, 13.832], [6.95, 3.521, 9.889], [10.498, 6.438, 8.525], [6.695, 3.447, 14.564], [8.23, 6.072, 10.406], [3.289, 8.769, 6.435], [4.272, 9.977, 6.953], [6.687, 8.166, 10.467], [3.522, 2.211, 11.742], [8.563, 9.556, 11.876], [1.027, 1.058, 5.815], [5.688, 2.812, 9.205], [3.034, 5.487, 8.001], [3.821, 10.25, 11.58], [7.544, 6.204, 6.723], [9.71, 8.067, 10.16], [8.376, 9.32, 7.964], [4.808, 1.075, 11.622], [8.022, 3.442, 11.081], [3.107, 3.1, 7.11], [0.102, 6.146, 6.945], [7.594, 2.522, 5.551], [7.888, 10.376, 5.684], [9.41, 3.588, 10.236], [9.104, 5.886, 6.416], [1.35, 9.315, 8.145], [9.278, 7.468, 16.473], [9.847, 0.075, 9.858], [0.26, 5.598, 10.899], [2.081, 4.222, 7.645], [1.308, 1.248, 7.42], [0.946, 4.78, 6.638], [2.177, 1.953, 5.037], [1.182, 3.191, 11.492], [8.712, 1.345, 7.744], [7.141, 9.603, 11.034], [7.343, 9.203, 6.684], [6.665, 4.953, 6.143], [5.29, 1.534, 10.11], [1.139, 9.95, 5.557], [6.194, 10.403, 12.046], [3.946, 5.329, 9.405], [8.544, 0.18, 8.868], [5.803, 9.532, 7.076], [6.145, 2.661, 7.614], [0.892, 7.412, 6.295], [7.179, 6.339, 8.302], [8.226, 1.996, 11.779], [1.268, 3.788, 8.993], [2.022, 1.809, 11.377], [2.012, 0.276, 8.532], [4.918, 3.121, 5.299], [2.872, 5.605, 10.594], [10.025, 1.533, 5.455], [1.834, 0.967, 9.994], [9.945, 9.39, 10.996], [4.423, 3.802, 9.33], [3.613, 2.255, 5.81], [5.261, 6.185, 9.868], [5.476, 1.846, 12.999], [2.626, 9.986, 21.824], [9.632, 8.315, 22.954], [0.893, 5.878, 21.346], [1.42, 0.923, 12.648], [9.569, 3.019, 20.764], [8.986, 0.353, 16.112], [9.642, 4.888, 21.851], [4.609, 5.473, 17.367], [6.107, 8.068, 19.232], [7.883, 7.07, 23.082], [7.41, -0.02, 14.805], [7.978, 1.568, 20.598], [6.13, 1.922, 22.528], [4.788, 8.846, 15.314], [5.908, 7.271, 17.413], [2.687, 5.169, 17.279], [9.678, 10.556, 18.238], [10.392, 7.217, 15.342], [4.373, 0.587, 22.361], [7.874, 0.586, 22.372], [6.13, 8.323, 22.947], [4.151, 4.566, 13.265], [4.398, 3.988, 20.231], [8.026, 1.817, 16.931], [2.108, 2.65, 18.67], [4.385, 9.509, 23.664], [7.444, 4.43, 12.229], [9.633, 1.918, 22.544], [1.156, 0.8, 18.411], [4.474, 3.025, 14.362], [3.05, 7.528, 15.231], [4.393, 5.881, 21.344], [4.356, 6.465, 19.303], [2.632, 1.922, 22.526], [7.848, 6.482, 19.38], [2.621, 7.416, 21.147], [8.398, 4.991, 18.132], [4.251, 1.484, 20.594], [4.621, 6.318, 15.529], [8.136, 6.316, 16.508], [2.719, 2.963, 20.775], [6.143, 4.895, 21.841], [0.565, 0.99, 16.353], [0.872, 0.584, 22.371], [6.123, 7.415, 21.142], [4.382, 7.068, 23.085], [7.641, 9.309, 19.319], [0.878, 9.504, 23.672], [1.331, 3.669, 14.603], [3.692, 10.511, 15.905], [7.872, 9.508, 23.672], [2.727, 7.931, 17.098], [2.642, 4.892, 21.842], [0.883, 7.064, 23.091], [7.808, 4.058, 20.182], [7.898, 5.879, 21.344], [0.93, 3.97, 20.467], [5.261, 1.219, 15.865], [9.738, 3.5, 18.735], [6.132, 9.988, 21.812], [6.404, 7.563, 15.515], [1.181, 9.359, 19.361], [1.168, 4.459, 18.341], [9.609, 8.868, 19.437], [6.107, 2.873, 20.651], [2.629, 8.318, 22.952], [1.251, 6.26, 19.366], [4.615, 3.662, 16.295], [0.753, 1.377, 20.463], [9.636, 7.412, 21.146], [9.626, 9.982, 21.826], [2.713, 8.031, 19.101], [3.445, 7.748, 12.926], [0.956, 1.777, 14.512], [5.995, 1.89, 18.813], [4.43, 9.117, 19.294], [6.217, 2.585, 16.98], [10.715, 5.252, 14.981], [3.015, 1.571, 14.736], [9.527, 1.276, 14.315], [2.428, 9.508, 12.679], [2.957, 10.74, 17.696], [9.074, 4.606, 14.18], [6.545, 4.464, 17.693], [10.304, 4.944, 16.917], [2.999, 5.879, 12.494], [2.303, 9.456, 14.662], [1.831, 6.18, 14.094], [7.768, 0.818, 18.891], [7.444, 1.252, 13.375], [6.903, 6.212, 14.128], [8.381, 8.77, 16.13], [4.488, 0.574, 18.99]]}, "run_times": ["melt and quench of 2 cells with the learned potential PET-MAD, 64 runs (165 atoms): 2,043 to 7,352 s each on 4 vCPUs (AMD EPYC, Intel Xeon).", "r²SCAN relaxation, 126 runs (165 atoms): 115 to 735 s each on 16 vCPUs (AMD EPYC, Intel Xeon).", "HSE06 single point, 3 runs (165 atoms): 440 to 572 s each on 16 vCPUs (AMD EPYC)."]}